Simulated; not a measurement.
{"formula": "NiSi", "space_group": "Pnma", "property": "dilute substitutional solute", "of": {"solute": "Ge"}, "method": {"name": "r²SCAN supercell, relaxed in a fixed cell and corrected for its strain", "program": "dft", "known_error": "In pure non-magnetic metals, plain r²SCAN missed 22 measured heats of solution by 0.13 eV on average and up to 0.5, 32 changes of volume by 0.6 Å³ and up to 3.8, with transition metals' the worst, and 18 bindings with a vacancy by 0.07 eV and up to 0.2, and all three heats at saturation were 0.3 to 0.7 eV too high; no compound was checked."}, "notes": ["One atom of Ge took the place of one of Si or Ni in a supercell of 64 atoms that repeats every 10.1 Å, and the atoms were relaxed in the fixed cell. Each of two unlike sites was calculated.", "No site between the atoms was calculated. Each relaxation kept its starting symmetry, so a lower form with less would have been missed. Zero-point motion and the entropy of vibrations are left out."], "caution": "The crystal's structure or ground state is in some doubt; see the notes after the results.", "values": {"replaces": "Si", "heat_of_solution_from_its_element_eV": 0.21, "chemical_potential_of_the_replaced_atom_for_that_heat_from_its_element_eV": -0.31, "heat_of_solution_at_saturation_eV": 0.21, "change_of_volume_Å3_per_solute_atom": 2.5}, "structure": {"cell": {"a": 5.104, "b": 3.354, "c": 5.558}, "sites": [["Ni", "4c", 0.0078, 0.25, 0.1888], ["Si", "4c", 0.1787, 0.25, 0.5841]], "relaxed_in": "r²SCAN", "starting_structure": "a measured one from the Crystallography Open Database"}, "ground_state": {"method": "r²SCAN", "program": "dft", "energy_above_hull_meV_per_atom": 0, "magnetic_order": "none"}, "notes_on_the_results": {"notes": ["Its heat of solution on Si is 0.21 eV, counted from Ge (space group Fd-3m). That is for the growth of the host that favours the solute most, with a chemical potential, counted from the element at 0 K, of −0.31 eV for Si, in equilibrium with solid Ni₂Si from the Materials Project. It would be 2.72 eV on Ni, in the growth that favours each. None of the compounds of Ge that were calculated would form first in that growth, so the heat at saturation is the same. The higher that is, the less dissolves.", "Relaxing moves the nearest atoms: 6 Ni by 0.05 Å outwards on average; 2 Si by 0.02 Å outwards on average. By the cell's stress and the host's bulk modulus, each atom of Ge would swell the crystal by 2.5 Å³, or 21% of a mean atom's volume. No moment was put on the solute.", "The remaining notes are on the crystal's structure and ground state.", "Learned potentials relaxed some other structures of this formula and put them higher, and DFT didn't calculate them, so one may still be lower."]}, "run_times": {"this_property": ["Choice of a supercell: 2 s on 16 vCPUs (Intel Xeon).", "r²SCAN single point, 6 runs: from 8 s (8 atoms, 1,536 k-points) to 3.2 min (64 atoms, 192 k-points) on 16 vCPUs (AMD EPYC), summing to 9.2 min.", "r²SCAN single point (8 atoms, 1,536 k-points): 13 s on 4 vCPUs (AMD EPYC).", "r²SCAN relaxation in a fixed cell, 4 runs (64 atoms, 3×3×3 k-mesh): from 46 s (4 steps) to 61 s (6 steps) on 16 vCPUs (AMD EPYC), summing to 3.5 min.", "Together these used 3.4 vCPU-hours.", "Its runs, timed or not, include those on the perfect crystal, but not any shared ones behind its elements' energies and its competing phases."]}}